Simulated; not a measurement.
{"formula": "Co3Sn2S2", "space_group": "R-3m", "property": "relaxed structure and ground state", "method": {"name": "RPBE", "program": "dft", "in_general": "The crystal is relaxed with density functional theory in a plane-wave PAW code, using RPBE, a GGA functional, with spin. DFT starts from a learned potential's guess (PET-MAD or PET-OMat) where that lies near the starting structure, and from the starting structure too where the guess goes far. A few collinear magnetic orders are tried wherever a moment survives, and the relaxation keeps the starting symmetry unless such an order lowers it. All this is at 0 K, for perfectly ordered crystals, without zero-point energy, spin–orbit coupling, a Hubbard U or long-range dispersion forces.", "caveats": ["The ground state's runs didn't search the filling of the open d or f shell, so a state of lower energy, perhaps with a gap, may have been missed."]}, "caution": "Some of these results are doubtful; see the notes after them.", "values": {"volume_Å3_per_atom": 16.24, "density_g_per_cm3": 6.99, "formation_energy_eV_per_atom": -0.256, "band_gap_eV": 0.0, "magnetic_order": "ferromagnetic", "net_spin_moment_μB_per_formula_unit": 1.0, "largest_atomic_spin_moment_μB": 0.37}, "structure": {"cell": {"a": 5.444, "c": 13.29}, "sites": [["Co", "9d", 0.5, 0, 0.5], ["Sn", "3a", 0, 0, 0], ["Sn", "3b", 0, 0, 0.5], ["S", "6c", 0, 0, 0.2796]], "relaxed_in": "RPBE", "starting_structure": "a measured one from the Crystallography Open Database", "before_relaxation": {"space_group": "R-3m", "cell": {"a": 5.357, "c": 13.127}, "sites": [["Co", "9d", 0.5, 0, 0.5], ["Sn", "3a", 0, 0, 0], ["Sn", "3b", 0, 0, 0.5], ["S", "6c", 0, 0, 0.283]]}}, "measured": ["Measured at an unlisted temperature: a = 5.357 Å and c = 13.127 Å (Solid State Sciences 11, 513, 2009; COD 1528948). The relaxed volume is 4.6% larger. In the measured cell, the relaxed fractional coordinates put every atom within 0.05 Å of its measured place."], "notes_on_the_results": {"notes": ["Relaxed Co₃Sn₂S₂: space group R-3m, 7 atoms in the primitive cell, 16.24 Å³ per atom, 6.99 g/cm³", "Neighbours: Co has 2 S at 2.17 Å (180° apart), 4 Sn at 2.72 Å and 4 Co at 2.72 Å. Sn1 has 6 Co at 2.72 Å and 6 S at 3.22 Å [2 more S at 3.72 Å]. Sn2 has 6 Co at 2.72 Å and 2 S at 2.93 Å [6 more S at 3.48 Å]. S has 3 Co at 2.17 Å and 4 Sn (1 at 2.93 and 3 at 3.22 Å). The shortest Sn–Sn distance is 3.85 Å.", "Formation energy: −0.256 eV per atom, from ferromagnetic hcp Co (space group P6_3/mmc), grey Sn (space group Fd-3m) and orthorhombic S₈ (space group Fddd).", "Magnetism: ferromagnetic, with a net moment of 1.00 μB per formula unit (μ₀M = 0.102 T). The moments within atomic spheres, whose radii are about 0.4 of each atom's shortest bond and so grow with it, are Co 0.37 μB. DFT often gives a metal weak moments that the real one lacks, so these may not be real.", "This is the lowest state found from eight collinear starts. On the structure relaxed from parallel spins, rougher runs with fewer k-points give the states these energies in meV per Co, by the share of Co–Co pairs that are opposed: parallel, 0; half at 4.71 Å, +12.2; half at 4.71 Å (0.4 μB on only 2/3 of the Co), +17.6; 3/4 at 4.71 Å (0.3 μB on only 2/3 of the Co), +18.1. With each relaxed and with the full k-points, the best other state lies 11.9 meV per Co higher. The list leaves out the state without moments, which lies at +23.", "Band gap (RPBE): none, so it is a metal. The density of states at the Fermi level, averaged over about 0.1 eV, is 0.33 per eV per atom. Its spin polarisation is 98%, in favour of the majority spin. It is a half-metal: the minority spin has a gap of 0.38 eV, with the Fermi level 0.23 eV above the gap's lower edge."]}, "run_times": {"this_calculation": ["RPBE single point, 8 runs: from 9 s (7 atoms, 108 k-points, spin-polarised) to 38 s (7 atoms, 9×9×9 k-mesh, spin-polarised) on 4 vCPUs (Intel Xeon), summing to 2.9 min.", "RPBE single point, 4 runs (spin-polarised): from 15 s (14 atoms, 200 k-points, light settings) to 45 s (28 atoms, 100 k-points, light settings) on 16 vCPUs (Intel Xeon), summing to 1.9 min.", "RPBE relaxation (7 atoms, 7×7×7 k-mesh, spin-polarised, 6 steps): 19 s on 4 vCPUs (Intel Xeon).", "RPBE relaxation (14 atoms, 196 k-points, spin-polarised, 4 steps): 24 s on 16 vCPUs (Intel Xeon).", "RPBE single point (7 atoms, 7×7×7 k-mesh, spin-polarised, light settings): 47 s on 4 vCPUs (Intel Xeon).", "RPBE single point (14 atoms, 200 k-points, spin-polarised, light settings): 32 s on 16 vCPUs (Intel Xeon).", "RPBE single point with band energies (7 atoms, 1,024 k-points, bands at 189 k-points, spin-polarised): 9 s on 16 vCPUs (AMD EPYC).", "RPBE single point with band energies (7 atoms, 1,024 k-points, bands at 23 k-points, spin-polarised): 32 s on 4 vCPUs (Intel Xeon).", "Together these used 67 vCPU-minutes."]}}